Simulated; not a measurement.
{"formula": "BaSmFe2O5", "space_group": "P4/mmm", "property": "band gap and magnetic moments under pressure", "method": {"name": "r²SCAN+U (U = 2.5 eV on Fe), from cells of slightly less and more volume with the shape and atoms relaxed, at 0 K", "program": "our DFT code", "known_error": "In our tests of r²SCAN on nine mostly stiff crystals without moments, the gap's dE/d ln V was on average 1.0 eV from the measured one and its dE/dP 7 meV per GPa, though a soft crystal's error per GPa can be many times that, and those tests say nothing of a magnet's slopes; none of those tests used our PAW files with 4f in the core."}, "notes": ["With 4f held in the core, the band edges are those of the other electrons, and the real crystal may have a 4f level between them.", "The remaining notes are on the crystal's structure and ground state.", "Sm is calculated as trivalent, with its 4f electrons held in the core, so their moment and levels are left out. Its PAW file is pslibrary's, regenerated with an added f projector that was set by agreement with VASP.", "Sm's empty 4f level may really lie below the conduction band, and narrow the gap.", "In our tests on oxides, the gap in r²SCAN with a U missed measured ones by 0.5 eV on average, and was about as often too wide as too narrow.", "r²SCAN+U can choose the wrong magnetic order, or give one to a crystal that really has none."], "caution": "The crystal's structure or ground state is in some doubt; see the notes after the results.", "structure": {"cell": {"a": 3.957, "c": 7.528}, "sites": [["Ba", "1a", 0, 0, 0], ["Sm", "1b", 0, 0, 0.5], ["Fe", "2h", 0.5, 0.5, 0.268], ["O", "1c", 0.5, 0.5, 0], ["O", "4i", 0, 0.5, 0.3057]], "relaxed_in": "r²SCAN+U (U = 2.5 eV on Fe)", "starting_structure": "a calculated one from the Open Quantum Materials Database"}, "values": {"gap_slope_with_pressure_meV_per_GPa": 29.0, "gap_slope_with_log_volume_eV": -4.1, "least_direct_gap_slope_with_log_volume_eV": -4.56, "log_moment_slope_with_log_volume": 0.06, "hydrostatic_bulk_modulus_GPa": 141}, "ground_state": {"method": "r²SCAN+U", "program": "our DFT code", "energy_above_hull_meV_per_atom": 24, "band_gap_eV": 0.97, "magnetic_order_without_4f_moments": "antiferromagnetic"}, "notes_on_the_results": {"notes": ["With 2% less and more volume (steps of 0.02 in ln V), and the shape and atoms relaxed, in the same magnetic order, the pressure changes by +2.95 and −2.71 GPa, which is a bulk modulus of 141 GPa. Each 1% of volume changes a by 0.24% and c by 0.53%.", "The r²SCAN+U gap changes by +82 meV when squeezed and by −81 meV when stretched, so dE/d ln V is −4.10 eV and dE/dP is 29.0 meV per GPa.", "The least direct gap changes by +93 meV when squeezed and by −89 meV when stretched, so its dE/d ln V is −4.56 eV and its dE/dP is 32.2 meV per GPa.", "The integral of the spin density's size, which is 0.93 μB per atom, changes by −0.12% when squeezed and by +0.10% when stretched, so d ln m/d ln V is 0.06.", "The remaining notes are on the crystal's structure and ground state.", "The crystal's relaxation began in space group Pmmm with 9 atoms in the primitive cell, and ended within 0.03 Å of the higher symmetry of space group P4/mmm.", "Another structure of this formula, one built by analogy with a form of BaDyFe₂O₅, in space group Pmma, lies 16 meV per atom below the crystal.", "The lowest calculated mixture of competing phases rests on the fitted energy of Fe, with which that metal's compounds are usually off by 0.1 eV for each of its atoms, and seldom by over 0.3. Alloys and other metal-rich compounds of Fe are left out in r²SCAN+U, and one of them might lower the mixture."]}, "run_times": {"this_property": ["Our DFT code, r²SCAN+U relaxation in a fixed cell, 5 runs (18 atoms, 200 k-points, spin-polarised): from 17 s (1 step) to 30 s (4 steps) on 16 vCPUs (AMD EPYC), summing to 1.8 min.", "Our DFT code, r²SCAN+U single point with band energies, 3 runs (18 atoms, 200 k-points, spin-polarised): from 16 s (bands at 22 k-points) to 21 s (bands at 33 k-points) on 16 vCPUs (AMD EPYC), summing to 56 s.", "Together these used 44 vCPU-minutes."]}}